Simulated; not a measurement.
{"formula": "In3Ga2", "space_group": "P4/mbm", "property": "plasma frequency and Fermi velocity", "method": {"name": "r²SCAN", "program": "The DFT code and BoltzTraP2 26.3.1", "known_error": "In our tests on 28 metals, its plasma frequencies missed the measured ones by 13% in the median and were mostly too high, most of all in the magnets Fe and FeSn, at 1.7 and 2.6 times the measured."}, "notes": ["BoltzTraP2 interpolated the bands from 3913 irreducible k-points. The sums over the Fermi surface are at 300 K, without spin–orbit coupling. The plasma frequency is Drude's, unscreened. All electrons are taken to have one mean free path λ, which isn't calculated. Correlations that make electrons heavier are left out."], "caution": "The crystal's structure or ground state is in some doubt; see the notes after the results.", "structure": {"cell": {"a": 7.435, "c": 4.227}, "sites": [["In", "2a", 0, 0, 0], ["In", "4h", 0.1817, 0.6817, 0.5], ["Ga", "4g", 0.3772, 0.8772, 0]], "relaxed_in": "r²SCAN", "starting_structure": "a calculated one from the Alexandria database"}, "values": {"plasma_frequency_eV": 7.73, "rms_fermi_velocity_1e5_m_per_s": 11.6, "resistivity_times_mean_free_path_1e-16_ohm_m2": 10.0, "lowest_plasma_frequency_eV": 7.39, "highest_plasma_frequency_eV": 7.89, "resistivity_times_mean_free_path_along_best_axis_1e-16_ohm_m2": 9.62, "resistivity_times_mean_free_path_along_worst_axis_1e-16_ohm_m2": 10.9}, "ground_state": {"method": "r²SCAN", "program": "dft", "energy_above_hull_meV_per_atom": 78, "magnetic_order": "none"}, "notes_on_the_results": {"notes": ["The plasma frequency is 7.89 eV in the ab plane and 7.39 along c, with a root mean square of 7.73. On their own k-mesh, these sums have 0.40 states per eV and atom at the Fermi level.", "The resistivity times λ is 9.62 × 10⁻¹⁶ Ω m² in the ab plane and 10.9 along c, with a harmonic mean of 10.0.", "The remaining notes are on the crystal's structure and ground state.", "Another structure of this formula, one from Alexandria in space group C2/c, lies 10 meV per atom below the crystal."]}, "run_times": {"this_property": ["r²SCAN single point with band energies (10 atoms, 192 k-points, bands at 42 k-points): 13 s on 4 vCPUs (AMD EPYC).", "r²SCAN single point with band energies, 11 runs (10 atoms, 192 k-points): from 8 s (bands at 100 k-points) to 59 s (bands at 1,956 k-points) on 16 vCPUs, summing to 3.9 min.", "BoltzTraP2, band interpolation and Boltzmann transport, 5 runs (10 atoms): from 10 s (8 bands, 42 irreducible k-points) to 29 s (10 bands, 1,500 irreducible k-points) on 4 vCPUs (AMD EPYC), summing to 87 s.", "BoltzTraP2, band interpolation and Boltzmann transport (10 atoms, 10 bands, 3,913 irreducible k-points): 79 s on 32 vCPUs (Intel Xeon).", "Together these used 1.8 vCPU-hours."]}}